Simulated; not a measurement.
{"formula": "CuCr3(PO4)4", "space_group": "Pm", "property": "Bader charges", "method": {"name": "r²SCAN+U (U = 3 eV on Cu and 1 eV on Cr), with Bader's analysis of the density", "program": "our DFT code", "known_error": "In our tests on over 100 crystals, our DFT code's and VASP's mean charges of an element differed by 0.01 e in the median, and by about 0.3 e at most, in perchlorates, where our DFT code's match a calculation with all the electrons."}, "notes": ["Sites are numbered by element in the order of the structure's list, and are given only where an element's atoms differ by 0.05 e or more.", "A Bader charge is not an oxidation state: in a salt it's usually smaller, and in an alloy it also counts how the atoms share the space.", "Our own script averages the atoms' charges, and gives any maximum of the density on a bond between two like atoms of a non-metal or metalloid to those atoms.", "The remaining notes are on the crystal's structure and ground state.", "In our tests on ten oxides and oxychlorides of divalent Cu, the gap in r²SCAN with a U missed measured ones by 0.4 eV on average, and was from 1.0 too narrow to 0.4 too wide.", "r²SCAN+U can choose the wrong magnetic order, or give one to a crystal that really has none."], "caution": "The crystal's structure or ground state is in some doubt; see the notes after the results.", "values": {"mean_charges_e": {"Cu": 1.37, "Cr": 2.03, "P": 3.87, "O": -1.43}, "charges_of_unlike_sites_e": {"Cr1": 1.98, "Cr2": 2.13, "Cr3": 1.98, "O1": -1.47, "O2": -1.44, "O3": -1.46, "O4": -1.46, "O5": -1.48, "O6": -1.45, "O7": -1.48, "O8": -1.46, "O9": -1.44, "O10": -1.39, "O11": -1.34, "O12": -1.44}, "mean_basin_volumes_Å3": {"Cu": 9.1, "Cr": 7.7, "P": 2.8, "O": 13.6}}, "structure": {"cell": {"a": 4.711, "b": 5.684, "c": 9.719, "beta": 91.1}, "sites": [["Cu", "1a", -0.0378, 0, 0.0171], ["Cr", "1a", 0.3289, 0, 0.5282], ["Cr", "1b", 0.4399, 0.5, 0.0755], ["Cr", "1b", 0.8272, 0.5, 0.5677], ["P", "1a", 0.4656, 0, 0.2105], ["P", "1a", 0.7748, 0, 0.7093], ["P", "1b", 0.2601, 0.5, 0.3861], ["P", "1b", 1.0063, 0.5, 0.8908], ["O", "1a", 0.0901, 0, 0.6845], ["O", "1a", 0.1483, 0, 0.1893], ["O", "1a", 0.55, 0, 0.3611], ["O", "1a", 0.7171, 0, 0.8606], ["O", "1b", 0.0512, 0.5, 0.7376], ["O", "1b", 0.1896, 0.5, 0.2333], ["O", "1b", 0.5778, 0.5, 0.409], ["O", "1b", 0.6942, 0.5, 0.9232], ["O", "2c", 0.1107, 0.291, 0.4635], ["O", "2c", 0.1743, 0.2978, 0.9656], ["O", "2c", 0.6047, 0.2174, 0.1361], ["O", "2c", 0.6173, 0.2088, 0.6312]], "relaxed_in": "r²SCAN+U (U = 3 eV on Cu and 1 eV on Cr)", "starting_structure": "a calculated one from the Alexandria database"}, "ground_state": {"method": "r²SCAN+U", "program": "our DFT code", "energy_above_hull_meV_per_atom": 49, "magnetic_order": "ferromagnetic", "kind_of_order_is_decided_in_this_method": false}, "notes_on_the_results": {"notes": ["The remaining notes are on the crystal's structure and ground state.", "The magnetic order is undecided, since the lowest states are too close to rank with confidence.", "The gap depends on the order: in r²SCAN+U and on the same k-points, another state, with opposed spins and no net moment, has a gap that is 0.08 eV wider."]}, "run_times": {"this_property": ["Our DFT code, r²SCAN+U single point with Bader charges (24 atoms, 160 k-points, spin-polarised): 86 s on 16 vCPUs (AMD EPYC)."]}}